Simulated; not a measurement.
{"property": "XPS core-level shifts at a defect", "host": "wurtzite ZnO", "formula": "ZnO", "space_group": "P6_3mc", "defect": "Ru on a site of Zn", "symbol": "Ru_Zn(+2)", "charge": 2, "series": ["Core-level shifts of the host's atoms around a guest on a site of Zn in wurtzite ZnO"], "method": "Every value is calculated by DFT, and not measured, in the plane-wave PAW program VASP 6.6.1. The cell has 140 sites, on a lattice from r²SCAN in our DFT code, with one mean-value k-point, a cutoff of 410 eV, a finer grid for the density than usual and the PAW files O, Ru_pv and Zn. The start is the lowest state of this charge in an earlier search of many sites, shapes and spins, in r²SCAN and HSE06. Its relaxation is in the meta-GGA r²SCAN, as a closed shell. That state's bonds, charges and core levels are used to choose at most three atoms, within 5.5 Å of the defect. On that structure, r²SCAN, the screened hybrid HSE06 and the GGA PBEsol give each one's binding energy as the difference of two total energies (ΔSCF), without and with a whole core hole. Its electron leaves the cell, the valence electrons relax, and the atoms and the other core electrons are held. The hole has no spin, and there is no spin–orbit coupling. Such an energy holds a constant of the PAW file, so only its shift is given, from a reference in the same supercell. Our own code aligns each cell with the perfect one by its far atoms' core levels, and takes out the potential of a charged defect's images, as Kumagai and Oba's point charges (Phys. Rev. B 89, 195205) in the crystal's calculated static permittivity. Bader charges are from critic2, with the smooth valence density summed in the whole density's basins, so they can differ from all-electron ones. The warm-ups start from neutral atoms' density, which in a charged cell draws a harmless warning from VASP's mixer (BRMIX).", "definitions": "A positive shift is to a higher binding energy. It's that between two peaks of one sample, with one Fermi level, in the limit of few defects. A defect that moves the Fermi level also moves all the peaks together, which isn't counted. A charged defect's own potential is counted, with no screening by free carriers or by a nearby defect of the other sign. The initial-state part is from the Kohn–Sham core level in the ground state, and the screening part is the rest, which is negative where the electrons screen the hole better than at the reference. The final state is the one that an SCF with a closed shell reached, and there are no satellites, widths or intensities. Few atoms lie beside a dilute defect, so a shift doesn't show that its peak could be seen. A small v is a vacancy.", "lab_check": "This method missed its lab check, whose mark was a mean miss of 25%. On 36 shifts of a host's atom with one or two known bonds changed, r²SCAN's mean miss was 0.63 eV, or 56% of the measured shifts' mean size (59% in HSE06 and 52% in PBEsol). Of the 34 that were measured at 0.3 eV or more, it gave 33 the right sign and 1 almost no shift, but it gave the smaller shift of Si–H in silicon the wrong sign. All are lines of O, C, Si, Ge or As, so no metal's line was checked, and none was measured at a lone defect in a bulk crystal. They are of the same bond at a surface, at an interface or in a film, where its strain, screening and charge differ. Our shift was too large in 13 of the 14 where our defect was charged (mostly O–H), and too small in 15 of the 22 where it was neutral. On 6 shifts between two forms of a guest, mostly in heavily doped or implanted samples, r²SCAN's mean miss was 2.55 eV (89%), with every sign right. Most of that miss is from two shifts in SiO₂ between forms of opposite charge, which it made about 2.5 times too large.", "known_error": "In our tests in r²SCAN, a cell about twice as large moved 35 shifts at 16 charged defects by a mean 0.02 eV (1.5% of their mean size) and at most 0.08, and 12 shifts at 6 neutral ones by a mean 0.04 eV (6%) and at most 0.15, at a deep defect in silicon. A cutoff of 600 eV with harder PAW files for the light elements moved 20 shifts by a mean 0.01 eV (0.7%). Like atoms' core levels in the perfect cells differ by up to 0.04 eV, and mostly by under 0.01, so a shift of under 0.1 eV means little. Searching 47 defects again, with three times the random moves, found a state that was over 0.1 eV lower at 5 of their 154 stable charges (3%), all in oxides.", "notes": ["Ru's own line isn't given, as this defect is the reference for Ru's other forms in this crystal."], "lines": [{"line": "O 1s", "atom": "O4", "which": "the O whose bonds the defect changes most, or one of several such, which is on or near a site of its own, 1.9 Å from the nearest part of the defect", "neighbours_in_r²SCAN": "1 Ru at 1.89 Å and 3 Zn at 2.05 to 2.11 Å", "Bader_charge_in_r²SCAN_e": -1.1, "against": "the line of O in the perfect crystal", "shift_eV": {"r²SCAN": 1.56, "HSE06": 1.72, "PBEsol": 1.49}, "agreement_between_methods": "The three methods agree on the sign. They span 0.23 eV, or 14% of their mean size.", "parts_in_r²SCAN_eV": {"initial_state": 1.98, "screening": -0.42}, "alignment_and_images_included_in_r²SCAN_eV": 0.77, "reference_sites_in_r²SCAN": [{"neighbours": "4 Zn at 1.97 to 1.98 Å", "Bader_charge_e": -1.27}]}, {"line": "Zn 2p", "atom": "Zn17", "which": "the Zn whose bonds the defect changes most, or one of several such, which is on or near a site of its own, 5.3 Å from the nearest part of the defect", "neighbours_in_r²SCAN": "3 O at 1.90 to 1.91 Å", "Bader_charge_in_r²SCAN_e": 1.23, "against": "the line of Zn in the perfect crystal", "shift_eV": {"r²SCAN": 1.41, "HSE06": 1.48, "PBEsol": 1.32}, "agreement_between_methods": "The three methods agree on the sign. They span 0.16 eV, or 11% of their mean size.", "parts_in_r²SCAN_eV": {"initial_state": 1.56, "screening": -0.15}, "alignment_and_images_included_in_r²SCAN_eV": 0.69, "reference_sites_in_r²SCAN": [{"neighbours": "4 O at 1.97 to 1.98 Å", "Bader_charge_e": 1.27}]}], "structure_in_r²SCAN": {"shape": "One Ru lies 0.34 Å from a 4-fold site of Zn, with 5 O at 1.89 to 2.15 Å. Of the host's other atoms, these have drawn apart: O–Zn from 1.98 to 3.10 Å.", "largest_force_eV_per_Å": 0.03, "nearest_and_most_shifted_atoms": {"columns": "atom, x, y and z (Å from the defect's middle), Bader charge (e), and initial-state shift (eV; O 1s and Zn 2p) from its own site in the perfect crystal, or for one of the defect's own atoms from its reference", "rows": ["Ru1 0.000 0.000 0.000 +1.65 –", "O2 0.001 1.880 -0.212 -1.10 +1.98", "O3 -1.627 -0.941 -0.216 -1.10 +1.98", "O4 1.626 -0.943 -0.216 -1.10 +1.98", "O5 0.000 0.002 2.095 -1.19 +1.11", "O6 0.003 0.000 -2.152 -1.21 +1.08", "Zn7 -0.003 1.957 -2.319 +1.27 +1.01", "Zn8 1.696 -0.980 -2.323 +1.27 +1.02", "Zn9 -1.685 -0.985 -2.329 +1.27 +1.02", "Zn10 3.325 0.036 0.389 +1.28 +1.03", "Zn11 -1.631 -2.898 0.391 +1.28 +1.02", "Zn12 1.628 -2.900 0.399 +1.28 +1.03", "Zn13 -3.327 0.038 0.392 +1.28 +1.03", "Zn14 1.696 2.861 0.409 +1.28 +1.01", "Zn15 -1.695 2.862 0.407 +1.28 +1.02", "Zn16 -1.591 -0.917 2.898 +1.28 +0.70", "Zn17 0.005 0.002 -5.255 +1.23 +1.56"]}, "primitive_cell_Å": ["3.2354 0.0000 0.0000", "-1.6177 2.8020 0.0000", "0.0000 0.0000 5.2115"], "supercell_matrix": [[2, 4, -1], [1, -3, -1], [-4, -3, -1]], "nearest_image_Å": 12.4}, "run_times": ["r²SCAN relaxation in VASP, with core levels and a triplet's single point (140 atoms): 1,381 s on 16 vCPUs (AMD EPYC).", "r²SCAN relaxation of the perfect cell in VASP, with core levels (140 atoms): 606 s on 16 vCPUs (AMD EPYC).", "r²SCAN single point in VASP, and its Bader charges in critic2, 2 runs (140 atoms): 521 to 525 s each on 16 vCPUs (AMD EPYC, Intel Xeon).", "r²SCAN single points without a core hole and with each, in VASP, from a semilocal warm-up, 3 runs (140 atoms): 648 to 2,063 s each on 16 vCPUs (AMD EPYC).", "HSE06 single point without a core hole, in VASP, from a semilocal warm-up, 2 runs (140 atoms): 999 to 1,551 s each on 16 vCPUs (Intel Xeon).", "HSE06 single point with a core hole, in VASP, from a semilocal warm-up, 4 runs (140 atoms): 1,057 to 1,996 s each on 16 vCPUs (AMD EPYC, Intel Xeon).", "PBEsol single points without a core hole and with each, in VASP, from a semilocal warm-up, 3 runs (140 atoms): 465 to 560 s each on 16 vCPUs (AMD EPYC).", "PBEsol single point without a core hole, in VASP, from a semilocal warm-up (140 atoms): 241 s on 16 vCPUs (AMD EPYC)."]}